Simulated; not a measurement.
{"formula": "Y4PdGa12", "space_group": "Im-3m", "property": "surface energy and work function", "of": {"face": "(1 0 0)", "terminations": ["half a plane of Ga, with Y4Ga2 at 0.41 Å beneath it as cut", "half a plane of Ga, with PdGa8 at 1.74 Å beneath it as cut"]}, "method": {"name": "r²SCAN on a slab", "program": "dft", "known_error": "In our r²SCAN tests, work functions were 0.2 eV too low on average and up to 0.7 (37 faces of 16 crystals), and five elements' mean surface energies within 21% of measurement; compounds' are untested."}, "notes": ["The surface stress is rough: in our test on one face of a metal, it went from 0.8 to 1.9 N/m with the mesh and the thickness.", "The cut leaves half of one plane on each side, and a face that ends in a whole plane can have very different values.", "The cut breaks 24.4 Y–Ga (3.03 to 3.06 Å), 13.6 Ga–Ga (2.76 to 3.03 Å) and 2.0 Pd–Ga (2.55 Å) bonds per nm², for the two new faces together.", "The slab's two sides differ, so its energy and stress are their means, and any pair of numbers is in the order of the terminations.", "The slab is bare and stoichiometric. A learned potential (PET-OMat) chose its cut and starting positions, from which r²SCAN relaxed it, with its middle held. A reconstruction may have been missed, and no other thickness was tried."], "values": {"mean_surface_energy_J_per_m2": 1.24, "work_function_eV": [3.27, 4.34], "mean_tensile_surface_stress_averaged_over_directions_N_per_m": 1.3, "outer_atoms_move_out_from_slab_middle_A": [{"Ga": 0.1}, {"Ga": -0.39}]}, "structure": {"cell": {"a": 8.581}, "sites": [["Y", "8c", 0.25, 0.25, 0.25], ["Pd", "2a", 0, 0, 0], ["Ga", "12d", 0.25, 0, 0.5], ["Ga", "12e", 0.2977, 0, 0]], "relaxed_in": "r²SCAN", "starting_structure": "a calculated one from the Materials Project", "slab": {"atoms": 102, "thickness_A": 12.9, "surface_cell": {"a": 8.58, "b": 17.16, "gamma": 90.0}}}, "ground_state": {"method": "r²SCAN", "program": "dft", "energy_above_hull_meV_per_atom": 0, "magnetic_order": "none"}, "notes_on_the_results": {"notes": ["Another cut of this face gives 1.18 J/m², as the mean of its two sides."]}, "run_times": {"this_property": ["The learned potential PET-OMat, first guess at the structure, which DFT may not use (17 atoms): 8 s on 4 vCPUs (Intel Xeon).", "The learned potential PET-OMat, screening and relaxations of candidate slabs, 4 runs: from 81 s (at most 155 atoms, 1 face) to 3.4 min (at most 112 atoms, 7 faces) on 16 vCPUs (AMD EPYC), summing to 7.9 min.", "r²SCAN relaxation in a fixed cell, 5 runs (cell with vacuum): from 49 s (34 atoms, 25 k-points, 5 steps) to 5.7 min (102 atoms, 15 k-points, 5 steps) on 16 vCPUs, summing to 13 min.", "r²SCAN single point, 10 runs: from 39 s (17 atoms, 704 k-points) to 7.1 min (102 atoms, 28 k-points, cell with vacuum) on 16 vCPUs (AMD EPYC), summing to 19 min.", "Together these used 11 vCPU-hours.", "These runs were for 5 cuts of its faces together."]}}